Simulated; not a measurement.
{"formula": "Na2Rh2ZrO6", "space_group": "C2/m", "property": "spin–orbit splittings at the band edges", "method": {"name": "r²SCAN with spin–orbit coupling", "program": "dft", "known_error": "In our tests on 11 semiconductors with no atom heavier than tellurium, r²SCAN's split-off energies were typically 5% under the measured ones (in Carrier and Wei, arXiv:cond-mat/0403409), while its gaps are usually too narrow, and its spin splittings have had only one test against measurement (Sakano et al., arXiv:1205.3005)."}, "notes": ["The bands, and so the gap, were made self-consistent with spin–orbit coupling, with no atom moved.", "The crystal has an inversion, which with time reversal keeps every level twofold, so no band's spins are split.", "Coordinates of k are in the reciprocal axes of the conventional cell.", "The remaining notes are on the crystal's structure and ground state.", "In our tests on compounds of Rh, Ir, Pd, Pt or Au with oxygen or a halogen, the gap in r²SCAN was typically 30 to 50% narrower than HSE06's, which may itself be too wide."], "structure": {"cell": {"a": 5.239, "b": 9.29, "c": 5.856, "beta": 109.57}, "sites": [["Na", "4g", 0, 0.1721, 0], ["Rh", "4h", 0, 0.3351, 0.5], ["Zr", "2c", 0, 0, 0.5], ["O", "4i", 0.2615, 0, 0.2946], ["O", "8j", 0.2389, 0.1726, 0.6998]], "relaxed_in": "r²SCAN", "starting_structure": "a calculated one from the Alexandria database"}, "values": {"r²SCAN_gap_without_the_coupling_eV": 1.95, "r²SCAN_gap_with_the_coupling_eV": 1.95, "valence_top_at": "zone-boundary point k = (0, 1, 0.5)", "conduction_bottom_at": "near k = (0.54, 0, −0.5)", "valence_spin_splitting_meV": 0, "valence_spin_splitting_coefficient_α_eV_Å": 0, "conduction_spin_splitting_meV": 0, "conduction_spin_splitting_coefficient_α_eV_Å": 0}, "ground_state": {"method": "r²SCAN", "program": "dft", "energy_above_hull_meV_per_atom": 74, "magnetic_order": "none"}, "notes_on_the_results": {"notes": ["Without the coupling, neither edge is a threefold level that lies clear of the other bands, so no split-off energy is given."]}, "run_times": {"this_property": ["r²SCAN+SOC single point with band energies (11 atoms, 80 k-points, with a search for the band edges over many further k-points): 10 s on 16 vCPUs (Intel Xeon)."]}}